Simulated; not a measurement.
{"material": "amorphous Ta₆₃Hf₂₇Ba₁₀ oxide", "family": "optical oxide films and glasses", "design": {"base": "Ta", "second": "Hf", "second_percent": 27, "third": "Ba", "third_percent": 10, "fourth": null, "fourth_percent": 0}, "nominal_atomic_percent": {"Ba": 3.11, "Hf": 8.4, "O": 68.9, "Ta": 19.6}, "method": "One cell of this glass, which learned potentials quenched from the melt and DFT then relaxed. One cell's values scatter about the glass's. Springs kept the hot anions from pairing. So fast a quench leaves more disorder than a real glass has, and the composition may really crystallise or unmix. VASP then calculated the cells in r²SCAN+rVV10 at one k-point, without spin. A cell counts as relaxed if no force is over 0.15 eV/Å. A learned potential proposes how the ions follow a strain or a field, and directions in which it slides are pinned. That can leave one cell's modulus a fifth too high. The moduli are Voigt's averages, an upper bound. Neighbours are counted within 1.32 times the cation's usual distance to its three nearest anions, and their means are over the cations. The mean bond length averages each kind of bond's median. The formation energy is from the elements' crystals and molecules, whose runs had their own cutoff and k-meshes, with no correction. The electrons' responses are plain r²SCAN's. The spectrum is of independent electrons on a finer mesh, with the empty bands raised by HSE06's shift. Tauc's line is fitted where α is 30,000 to 200,000 per cm, and no gap is given where it ends well below the cells' lowest transitions. The index is at 633 nm, from ε∞ in a finite field, with that spectrum's dispersion.", "check_against_measurements": {"summary": "Against measurements on dense films and bulk glasses of oxides and oxynitrides, this method's mean error, and its root-mean-square error in a change, were: density 1% low and 5% (45 cases); Young's modulus 18% low and 21% (29 cases); index 1% high and 3% (34 cases); dielectric constant κ 3% low and 37% (76 cases); Tauc gap 13% low and 23% (31 cases, and 1 with no value). Over amorphous materials of all sorts, they were 1% high and 2% for 50 bond lengths, and 1% high and 13% for 53 coordination numbers. No formation energy or thermal conductivity was compared.", "properties": {"density": {"bar": "met", "least_change_taken_as_resolved": "12%"}, "Young's modulus": {"bar": "missed, with an error in a change of 21% (23% among films), against a bar of 11% and 64% for predicting no change", "least_change_taken_as_resolved": "26%"}, "refractive index": {"bar": "missed, with an error in a change of 4.1% among films, against a bar of 3.5% and 19% for predicting no change", "least_change_taken_as_resolved": "7%"}, "dielectric constant κ": {"bar": "missed, with an error in a change of 37% (45% among films), against a bar of 15% and 90% for predicting no change", "least_change_taken_as_resolved": "57%"}, "Tauc gap": {"bar": "missed, with an error in a change of 23%, against a bar of 9% and 39% for predicting no change", "least_change_taken_as_resolved": "26%"}, "mean bond length": {"bar": "missed, with an error in a change of 2.7% among films, against a bar of 2% and 22% for predicting no change", "least_change_taken_as_resolved": "4%"}, "mean coordination number": {"bar": "missed, with an error in a change of 13% (15% among films), against a bar of 10% and 69% for predicting no change", "least_change_taken_as_resolved": "17%"}}}, "atoms_in_the_cell": {"Ba": 3, "Hf": 8, "O": 69, "Ta": 20}, "density_g_per_cm3": 7.644, "youngs_modulus_gpa": 88.077, "mean_coordination": 6.129, "mean_bond_length_angstrom": 2.135, "formation_energy_ev_per_atom": -3.238, "static_dielectric_constant": 18.181, "refractive_index": 2.033, "tauc_gap_ev": 4.811, "bulk_modulus_gpa": 77.342, "shear_modulus_gpa": 33.612, "electronic_dielectric_constant": 3.987, "hse06_gap_between_levels_at_gamma_ev": 4.934, "failures": [], "structure_from_the_learned_potential": {"cubic_cell_side_angstrom": 11.287, "positions_angstrom": {"Ba": [[5.92, 3.03, 8.028], [2.029, 1.74, 10.504], [4.395, 4.667, 1.85]], "Hf": [[10.461, 0.015, 4.284], [2.484, 8.64, 7.595], [2.143, 6.004, 4.798], [9.999, 4.185, 9.0], [2.23, 9.289, 4.369], [1.492, 6.482, 10.794], [6.112, 8.293, 3.329], [4.386, 0.129, 2.561]], "O": [[7.324, 1.429, 6.27], [1.601, 9.463, 2.271], [2.125, 4.168, 3.515], [3.816, 10.195, 0.847], [5.788, 0.354, 4.033], [3.995, 7.287, 7.342], [0.354, 1.52, 4.029], [0.794, 2.286, 1.675], [5.152, 5.39, 8.019], [4.127, 5.756, 5.039], [4.988, 7.523, 1.696], [5.826, 0.713, 1.361], [9.719, 3.406, 11.256], [1.921, 7.802, 5.767], [3.298, 3.484, 8.167], [1.919, 1.217, 7.515], [2.539, 7.438, 3.361], [3.06, 5.167, 10.142], [1.992, 8.543, 11.278], [1.968, 7.041, 8.819], [3.369, 1.911, 2.184], [9.214, 10.539, 8.503], [7.197, 7.012, 7.077], [9.772, 5.021, 7.114], [3.142, 10.012, 6.106], [7.822, 9.376, 3.509], [6.579, 6.295, 3.353], [6.438, 4.853, 5.725], [8.528, 0.625, 3.369], [2.638, 2.466, 5.402], [6.292, 5.7, 0.148], [4.221, 9.407, 3.206], [9.476, 8.958, 0.678], [0.132, 5.851, 4.915], [2.871, 0.333, 4.117], [8.153, 4.63, 9.551], [0.114, 3.266, 5.979], [7.322, 1.035, 9.035], [5.672, 8.068, 5.249], [0.991, 4.709, 0.562], [10.896, 8.764, 9.979], [10.391, 10.36, 2.367], [8.216, 0.207, 0.555], [0.718, 9.621, 7.654], [9.749, 8.425, 6.365], [6.298, 10.22, 10.341], [9.507, 7.321, 8.55], [9.545, 2.352, 8.157], [7.645, 4.169, 2.094], [11.243, 7.312, 0.69], [6.173, 3.039, 3.84], [10.886, 5.807, 9.922], [4.729, 1.057, 6.797], [8.788, 5.856, 4.917], [4.643, 0.839, 10.247], [7.812, 7.705, 10.324], [8.612, 3.264, 4.683], [8.999, 5.907, 0.604], [2.067, 5.091, 6.77], [2.798, 6.479, 1.066], [4.748, 8.169, 10.365], [10.478, 4.215, 3.094], [0.477, 9.982, 4.769], [3.319, 10.015, 8.835], [0.601, 10.992, 11.227], [0.646, 3.378, 8.779], [6.962, 8.901, 1.322], [9.663, 0.294, 6.08], [6.723, 2.812, 11.04]], "Ta": [[5.399, 6.49, 6.237], [8.659, 0.873, 7.608], [10.339, 9.113, 8.164], [3.155, 0.652, 6.153], [10.996, 3.737, 1.359], [7.312, 4.683, 4.036], [3.118, 8.244, 1.612], [1.644, 3.143, 7.197], [3.3, 5.513, 8.343], [6.664, 0.858, 10.921], [10.271, 4.413, 5.023], [8.94, 6.779, 6.722], [0.262, 9.444, 0.765], [7.776, 4.409, 0.199], [4.428, 10.211, 10.307], [8.518, 10.136, 1.878], [6.25, 7.638, 0.027], [7.177, 1.523, 4.383], [1.998, 2.289, 3.488], [9.693, 7.219, 10.708]]}}, "structure_relaxed_by_dft": {"cubic_cell_side_angstrom": 11.255, "positions_angstrom": {"Ba": [[5.93, 3.041, 7.994], [2.018, 1.738, 10.486], [4.374, 4.637, 1.834]], "Hf": [[10.417, 11.25, 4.268], [2.486, 8.618, 7.563], [2.119, 5.974, 4.777], [9.986, 4.171, 8.969], [2.232, 9.249, 4.355], [1.499, 6.466, 10.76], [6.102, 8.292, 3.343], [4.363, 0.136, 2.547]], "O": [[7.288, 1.42, 6.255], [1.597, 9.426, 2.269], [2.11, 4.162, 3.511], [3.801, 10.164, 0.855], [5.754, 0.341, 4.034], [3.995, 7.275, 7.331], [0.332, 1.515, 4.038], [0.758, 2.294, 1.687], [5.161, 5.388, 7.996], [4.106, 5.734, 5.023], [4.983, 7.522, 1.689], [5.826, 0.703, 1.374], [9.676, 3.378, 11.19], [1.915, 7.774, 5.754], [3.301, 3.482, 8.151], [1.919, 1.204, 7.509], [2.528, 7.397, 3.35], [3.067, 5.148, 10.124], [2.008, 8.53, 11.229], [1.961, 7.016, 8.78], [3.349, 1.917, 2.145], [9.212, 10.534, 8.537], [7.186, 7.003, 7.041], [9.738, 5.005, 7.094], [3.161, 9.969, 6.074], [7.828, 9.341, 3.537], [6.55, 6.292, 3.346], [6.415, 4.822, 5.714], [8.494, 0.615, 3.336], [2.616, 2.458, 5.394], [6.297, 5.712, 0.16], [4.201, 9.386, 3.206], [9.455, 8.922, 0.683], [0.108, 5.856, 4.933], [2.847, 0.349, 4.087], [8.131, 4.658, 9.511], [0.108, 3.251, 5.988], [7.271, 1.006, 9.001], [5.633, 8.072, 5.244], [0.985, 4.699, 0.558], [10.881, 8.717, 9.954], [10.379, 10.336, 2.353], [8.209, 0.206, 0.538], [0.731, 9.617, 7.63], [9.725, 8.446, 6.342], [6.276, 10.145, 10.341], [9.494, 7.302, 8.515], [9.486, 2.36, 8.128], [7.637, 4.152, 2.086], [11.239, 7.301, 0.696], [6.131, 3.033, 3.825], [10.879, 5.788, 9.88], [4.722, 1.072, 6.78], [8.746, 5.835, 4.894], [4.639, 0.824, 10.231], [7.804, 7.678, 10.31], [8.581, 3.242, 4.67], [9.049, 5.848, 0.623], [2.064, 5.071, 6.75], [2.801, 6.451, 1.064], [4.701, 8.128, 10.309], [10.444, 4.213, 3.099], [0.495, 9.972, 4.765], [3.302, 10.019, 8.782], [0.599, 10.963, 11.181], [0.642, 3.355, 8.771], [6.947, 8.897, 1.34], [9.616, 0.257, 6.066], [6.706, 2.804, 11.001]], "Ta": [[5.397, 6.463, 6.213], [8.624, 0.858, 7.591], [10.317, 9.107, 8.13], [3.15, 0.643, 6.139], [10.929, 3.752, 1.348], [7.285, 4.666, 4.004], [3.111, 8.221, 1.609], [1.648, 3.124, 7.18], [3.3, 5.507, 8.318], [6.65, 0.838, 10.886], [10.233, 4.392, 5.025], [8.933, 6.776, 6.68], [0.253, 9.416, 0.766], [7.76, 4.401, 0.172], [4.392, 10.163, 10.272], [8.491, 10.108, 1.884], [6.221, 7.655, 0.026], [7.149, 1.516, 4.368], [1.974, 2.272, 3.462], [9.675, 7.193, 10.668]]}}, "run_times": ["melt and quench on the learned potential PET-MAD-S 1.6 (with VASP's single points, to correct its pressure), 6 runs (100 to 103 atoms): 7,347 to 13,250 s each on 4 vCPUs (AMD EPYC).", "r²SCAN+rVV10 relaxation in VASP, 6 runs (100 to 103 atoms): 678 to 1,266 s each on 16 vCPUs (AMD EPYC, Intel Xeon).", "r²SCAN response to a field in VASP, 4 runs (100 to 103 atoms): 1,302 to 4,311 s each on 16 vCPUs (AMD EPYC, Intel Xeon).", "r²SCAN+rVV10 force constants in VASP, 4 runs (100 to 103 atoms): 511 to 1,373 s each on 16 vCPUs (AMD EPYC, Intel Xeon).", "r²SCAN+rVV10 elastic constants in VASP, 5 runs (100 to 103 atoms): 1,520 to 2,696 s each on 16 vCPUs (AMD EPYC, Intel Xeon).", "HSE06 levels in VASP, 4 runs (100 to 103 atoms): 309 to 557 s each on 16 vCPUs (AMD EPYC, Intel Xeon).", "r²SCAN optical spectrum in VASP, 4 runs (100 to 103 atoms): 574 to 1,012 s each on 16 vCPUs (Intel Xeon).", "r²SCAN+rVV10 elastic constants in VASP, with no result: 1,485 s on 16 vCPUs (AMD EPYC)."]}